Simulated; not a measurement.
{"formula": "Sr2Ag2NiO2Se2", "space_group": "I4/mmm", "property": "surface energy and band edges", "of": {"face": "(1 0 3)", "terminations": ["SrAg, with Se at 0.72 Å beneath it as cut", "NiO, with SrAg at 0.88 Å beneath it as cut"]}, "method": {"name": "r²SCAN on a slab", "program": "dft", "known_error": "Magnets with a gap are untested, and on ten faces of other crystals ionisation energies were on average 0.8 eV too low in r²SCAN and 0.4 eV off in HSE06, and up to 1.7 and 1.1 too low."}, "notes": ["The slab was started in the crystal's magnetic order, and no other was tried at the face.", "The band edges are the crystal's own, and leave out the face's states in the gap, which either side may hold.", "The moments are sizes, for each element's outermost atoms, however deep those lie. Each is within a sphere whose radius is about 0.4 of its atom's shortest bond, so a change in that bond at the face changes the value by that alone.", "The slab's two sides differ, so its energy and stress are their means, and any pair of numbers is in the order of the terminations.", "The slab's atoms weren't shaken in DFT, so any distortion that orders the orbitals at the face may have been missed. In our tests with a U on six faces whose ions have a choice of orbitals, shaking lowered two surface energies, by 12 and 23%.", "The slab is bare and stoichiometric. A learned potential (PET-OMat) chose its cut and starting positions, from which r²SCAN relaxed it, with its middle held. A reconstruction may have been missed.", "The remaining notes are on the crystal's structure and ground state.", "r²SCAN can choose the wrong magnetic order, or give one to a crystal that really has none."], "caution": "The crystal's structure or ground state is in some doubt; see the notes after the results.", "structure": {"cell": {"a": 4.102, "c": 19.357}, "sites": [["Ag", "4d", 0, 0.5, 0.25], ["Sr", "4e", 0, 0, 0.4187], ["Ni", "2a", 0, 0, 0], ["O", "4c", 0, 0.5, 0], ["Se", "4e", 0, 0, 0.1537]], "relaxed_in": "r²SCAN", "starting_structure": "a calculated one from the Open Quantum Materials Database", "slab": {"atoms": 90, "thickness_A": 17.3, "surface_cell": {"a": 8.2, "b": 11.65, "gamma": 79.9}}}, "values": {"mean_surface_energy_J_per_m2": 0.73, "ionisation_energy_eV": [3.81, 4.47], "electron_affinity_eV": [3.15, 3.81], "filled_surface_states_above_valence_top_eV": 0.21, "mean_tensile_surface_stress_averaged_over_directions_N_per_m": 0.5, "outer_atoms_move_out_from_slab_middle_A": [{"Ag": -0.33, "Sr": -0.25}, {"Ni": -0.4, "O": -0.25}], "moment_within_spheres_of_topmost_atoms_μB": [{"Ni": 1.51}, {"Ni": 1.45}], "their_moment_within_spheres_in_the_crystal_μB": [{"Ni": 1.52}, {"Ni": 1.52}]}, "ground_state": {"method": "r²SCAN", "program": "dft", "energy_above_hull_meV_per_atom": 22, "magnetic_order": "antiferromagnetic"}, "notes_on_the_results": {"notes": ["A calculation of the band edges in HSE06 failed, since the slab's spins changed in one of its runs.", "The cut breaks 8.5 Sr–Se (3.22 Å), 4.3 Ag–Se (2.77 Å), 4.3 Sr–O (2.58 Å), 2.1 Ni–O (2.05 Å) and 2.1 Ni–Se (2.97 Å) bonds per nm², besides 4.3 Ag–Ag (2.90 Å) contacts, for the two new faces together.", "The remaining notes are on the crystal's structure and ground state.", "Without a U, the gap in r²SCAN of a compound with moments on an open d shell can be several times too narrow."]}, "run_times": {"this_property": ["The learned potential PET-OMat, first guess at the structure, which DFT may not use (18 atoms): 17 s on 4 vCPUs (Intel Xeon).", "The learned potential PET-OMat, screening and relaxations of candidate slabs, 4 runs: from 48 s (at most 96 atoms, 1 face) to 4.0 min (at most 96 atoms, 11 faces) on 16 vCPUs, summing to 6.9 min.", "r²SCAN single point, 26 runs (spin-polarised): from 20 s (18 atoms, 100 k-points) to 42 min (90 atoms, 42 k-points, cell with vacuum) on 16 vCPUs (AMD EPYC), summing to 2.5 h.", "r²SCAN relaxation in a fixed cell, 11 runs (spin-polarised, cell with vacuum): from 63 s (36 atoms, 16 k-points, 6 steps) to 8.1 min (90 atoms, 9 k-points, 6 steps) on 16 vCPUs (AMD EPYC), summing to 38 min.", "r²SCAN relaxation in a fixed cell (90 atoms, 20 k-points, spin-polarised, cell with vacuum, 6 steps): 7.6 min on 32 vCPUs (AMD EPYC).", "HSE06 single point with band energies (18 atoms, 24 k-points, bands at 2 k-points, spin-polarised): 47 s on 16 vCPUs (AMD EPYC).", "r²SCAN single point with band energies (18 atoms, 24 k-points, bands at 1 k-point, spin-polarised): 26 s on 4 vCPUs (AMD EPYC).", "r²SCAN single point with band energies, 5 runs (spin-polarised): from 13 s (18 atoms, 75 k-points, bands at 1 k-point) to 20 min (90 atoms, 42 k-points, bands at 17 k-points, cell with vacuum) on 16 vCPUs (AMD EPYC), summing to 44 min.", "HSE06 single point, 5 runs (spin-polarised, cell with vacuum): from 4.9 min (36 atoms, 9 k-points) to 15 min (54 atoms, 6 k-points) on 16 vCPUs (AMD EPYC), summing to 46 min.", "Together these used 81 vCPU-hours.", "These runs were for 5 cuts of its faces together."]}}